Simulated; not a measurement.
{"formula": "PdIn", "space_group": "Pm-3m", "property": "orbital make-up of the electronic states", "method": {"name": "r²SCAN, with Löwdin's projections of the states", "program": "our DFT code", "known_error": "In our tests on 61 crystals, our DFT code and VASP agreed within 0.05 eV on a centre and 1 point on a share nine times in ten, but another choice of orbitals often changes a share by 10 to 60% of itself, and typically moves a centre by 0.1 eV, or by 0.3 for an early metal's d and 0.7 for a metal's p."}, "notes": ["Our DFT code projects the states on free atoms' orbitals, made orthogonal by Löwdin's method, and our own script averages over energy, so counts and shares are approximate.", "A shell's centre is the mean energy of the middle 80% of its filled states, over all its element's atoms, and its marks are the means around their 10% and 90% points. Its count includes its share of the bonds, so a formally empty shell has one too.", "Energies are from the Fermi level, and states are counted down to −12 eV, or −17 for In 5s and In 5p. A shell may have gaps between its marks, so its centre is a mean and needn't be a level. Weight in a distant band can pull a mark far out, and the centre too.", "Densities of states are of both spins, and are converged to about 5%, except beside narrow peaks and in dips. Those at the Fermi level are averaged over about 0.1 eV, so beside a steep edge they take in its tail.", "The rest of the states lies in shells that aren't named, such as most elements' outer s, or in no orbital, as between the atoms. Most metals' empty p shells aren't projected on, so their neighbours' counts and shares take in part of that weight.", "These states are calculated without spin–orbit coupling, which would split In 5p.", "The remaining notes are on the crystal's structure and ground state.", "A real form can lie above another if it is made at high pressure or temperature. DFT can also misrank two forms, as r²SCAN puts rutile above anatase, and hcp Co above bcc."], "caution": "The crystal's structure or ground state is in some doubt; see the notes after the results.", "values": {"filled_shells": {"Pd 4d": {"electrons_per_atom": 9.4, "centre_eV": -3.35, "lower_mark_eV": -4.9, "upper_mark_eV": -2.0}, "In 5s": {"electrons_per_atom": 1.0, "centre_eV": -6.81, "lower_mark_eV": -9.1, "upper_mark_eV": -2.4}, "In 5p": {"electrons_per_atom": 2.1, "centre_eV": -3.91, "lower_mark_eV": -7.7, "upper_mark_eV": -0.7}}, "states_at_the_fermi_level_per_eV_per_atom": 0.31, "mean_states_per_eV_per_atom_in_ranges_from_the_fermi_level": {"−1.5 to 0 eV": 0.42, "−0.3 to 0 eV": 0.33, "0 to 0.3 eV": 0.31, "0 to 1.5 eV": 0.25}, "shares_at_the_fermi_level_percent": {"In 5p": 47, "Pd 4d": 32, "In 5s": 13, "the rest": 8}, "states_at_the_fermi_level_per_eV_per_atom_of_its_element": {"Pd 4d": 0.2, "In 5s": 0.078, "In 5p": 0.29}}, "structure": {"cell": {"a": 3.267}, "sites": [["Pd", "1a", 0, 0, 0], ["In", "1b", 0.5, 0.5, 0.5]], "relaxed_in": "r²SCAN", "starting_structure": "a calculated one from the Materials Project"}, "ground_state": {"method": "r²SCAN", "program": "our DFT code", "energy_above_hull_meV_per_atom": 6, "magnetic_order": "none"}, "notes_on_the_results": {"notes": ["Within 1.5 eV of the Fermi level the density of states, per eV and atom and averaged over about 0.1 eV, is highest (0.69) at −1.20 eV. It stays above half of that from −1.33 to −0.28 eV. Within 1.5 eV of the Fermi level it is lowest (0.19) at the lower end of that range.", "The remaining notes are on the crystal's structure and ground state.", "Another structure of this formula, one built by analogy with a form of PdAl, in space group P2_13, lies 6 meV per atom below the crystal."]}, "run_times": {"this_property": ["Our DFT code, r²SCAN single point with density of states (2 atoms, 11×11×11 k-mesh, 20×20×20 k-mesh for the density of states): 6 s on 4 vCPUs (AMD EPYC)."]}}